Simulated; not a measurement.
{"material": "amorphous La₀.₇Si₀.₃O₁.₆₅ on 4H-SiC", "family": "amorphous insulators on GaN and silicon carbide", "design": {"channel": "4H-SiC", "host": "La", "guest": "Si", "share": 0.3, "nitrogen": 0}, "what": "one periodic stack of amorphous La₀.₇Si₀.₃O₁.₆₅ and 4H-SiC(0001), with two interfaces", "formula": "La24C120H24O68Si130", "method": "Quenched from the melt with the learned potential PET-MAD, and partly relaxed in r²SCAN with the channel's inner planes held. The barriers use this stack's line-up, HSE06 edges for the channel, and dielectric-dependent PBE0 edges for the vibrating glass. The channel is two mirrored halves, whose backs are capped with hydrogen and face each other across a gap.", "check_against_measurements": {"summary": "Barriers for holes were compared with 18 photoemission values from three groups, mostly of simple oxides on GaN. A change of insulator within one group's values was 0.63 eV off, against 1.03 eV for predicting no change, but among the metal oxides alone it was hardly better than predicting no change. Barriers for electrons failed the same check (1.6 eV off, no better than no change), and oxynitrides, the interface's own dipole and the other properties are unchecked.", "properties": {"barrier for holes": {"bar": "missed, with an error in a change of 0.63 eV, where 0.5 was allowed and predicting no change gives 1.03", "least_change_taken_as_resolved": "0.65 eV"}}, "failed": {"barrier for electrons": "an error in a change of 1.63 eV, against a bar of 0.50 and 1.60 for predicting no change"}}, "known_limit": "Against 12 measured cases on GaN and SiC, ten of this method's conduction edges were within about 0.8 eV, as often high as low. MgO's was about 3 eV too low, and that of an oxide of Al and Ti 1.5 eV too high. So a change in the barrier for electrons between insulators was no better than predicting none.", "caveats": ["By our own rule, a cell is partly crystallised if its cations' strongest Bragg peak is over half a perfect crystal's. Glassy ones have 0.15 to 0.4 of it, and some lie between.", "The hybrid's gaps of these glasses can miss those of real films by about 2 eV either way. Silica's is 9.9 eV against a measured 8.9 (Afanas'ev and Stesmans, 2000), and MgO's barriers on GaN are 2.3 eV for holes and 0.1 for electrons, against a measured 1.2 and 2.8 (Supardan and colleagues, 2019)."], "quench_ps": 13.8, "partly_crystallised": false, "strongest_bragg_peak_of_the_cations": 0.398, "barriers_ev": {"electrons": 1.868, "holes": 1.029}, "r2scan_gap_at_one_k_point_ev": 1.76, "largest_force_left_ev_angstrom": 0.074, "structure_from_learned_potential": {"lattice_angstrom": [[9.228, 5.328, 0.0], [-9.228, 5.328, 0.0], [0.0, 0.0, 45.87]], "sites_fractional": [["Si", 0.0038, 0.502, 0.6005], ["Si", 0.1681, 0.832, 0.5989], ["Si", 0.0008, 0.0038, 0.5978], ["Si", 0.1721, 0.3417, 0.5965], ["Si", 0.3346, 0.6698, 0.5944], ["Si", 0.3357, 0.1685, 0.5898], ["Si", 0.5019, 0.5024, 0.5961], ["Si", 0.6673, 0.8338, 0.5967], ["Si", 0.5055, 0.0017, 0.5962], ["Si", 0.6708, 0.3347, 0.5991], ["Si", 0.8386, 0.6708, 0.5989], ["Si", 0.8318, 0.1664, 0.5986], ["C", 0.1665, 0.667, 0.5837], ["C", 0.3357, 0.0005, 0.5844], ["C", 0.1692, 0.1713, 0.5839], ["C", 0.3371, 0.5035, 0.5825], ["C", 0.5025, 0.8354, 0.582], ["C", 0.5035, 0.3357, 0.5838], ["C", 0.6696, 0.6674, 0.5843], ["C", 0.8335, 0.0005, 0.5839], ["C", 0.6679, 0.1692, 0.5838], ["C", 0.8366, 0.502, 0.5853], ["C", 0.0039, 0.8373, 0.5845], ["C", 0.0018, 0.3342, 0.5849], ["Si", 0.1654, 0.6661, 0.5426], ["Si", 0.3335, 0.9993, 0.5419], ["Si", 0.1663, 0.1673, 0.5417], ["Si", 0.3337, 0.5008, 0.5417], ["Si", 0.5009, 0.834, 0.5416], ["Si", 0.5014, 0.3342, 0.5417], ["Si", 0.6676, 0.6671, 0.5426], ["Si", 0.8329, 0.9998, 0.5427], ["Si", 0.6675, 0.1674, 0.5427], ["Si", 0.8346, 0.5004, 0.5435], ["Si", 0.0001, 0.8332, 0.5431], ["Si", 0.9999, 0.3339, 0.5432], ["C", 0.1667, 0.5, 0.5289], ["C", 0.3333, 0.8333, 0.5289], ["C", 0.1667, 1.0, 0.5289], ["C", 0.3333, 0.3333, 0.5289], ["C", 0.5, 0.6667, 0.5289], ["C", 0.5, 0.1667, 0.5289], ["C", 0.6667, 0.5, 0.5289], ["C", 0.8333, 0.8333, 0.5289], ["C", 0.6667, 1.0, 0.5289], ["C", 0.8333, 0.3333, 0.5289], ["C", 0.0, 0.6667, 0.5289], ["C", 0.0, 0.1667, 0.5289], ["Si", 0.1667, 0.5, 0.4877], ["Si", 0.3333, 0.8333, 0.4877], ["Si", 0.1667, 1.0, 0.4877], ["Si", 0.3333, 0.3333, 0.4877], ["Si", 0.5, 0.6667, 0.4877], ["Si", 0.5, 0.1667, 0.4877], ["Si", 0.6667, 0.5, 0.4877], ["Si", 0.8333, 0.8333, 0.4877], ["Si", 0.6667, 1.0, 0.4877], ["Si", 0.8333, 0.3333, 0.4877], ["Si", 0.0, 0.6667, 0.4877], ["Si", 0.0, 0.1667, 0.4877], ["C", 0.1667, 0.6667, 0.4739], ["C", 0.3333, 0.0, 0.4739], ["C", 0.1667, 0.1667, 0.4739], ["C", 0.3333, 0.5, 0.4739], ["C", 0.5, 0.8333, 0.4739], ["C", 0.5, 0.3333, 0.4739], ["C", 0.6667, 0.6667, 0.4739], ["C", 0.8333, 0.0, 0.4739], ["C", 0.6667, 0.1667, 0.4739], ["C", 0.8333, 0.5, 0.4739], ["C", 0.0, 0.8333, 0.4739], ["C", 0.0, 0.3333, 0.4739], ["Si", 0.1667, 0.6667, 0.4327], ["Si", 0.3333, 0.0, 0.4327], ["Si", 0.1667, 0.1667, 0.4327], ["Si", 0.3333, 0.5, 0.4327], ["Si", 0.5, 0.8333, 0.4327], ["Si", 0.5, 0.3333, 0.4327], ["Si", 0.6667, 0.6667, 0.4327], ["Si", 0.8333, 0.0, 0.4327], ["Si", 0.6667, 0.1667, 0.4327], ["Si", 0.8333, 0.5, 0.4327], ["Si", 0.0, 0.8333, 0.4327], ["Si", 0.0, 0.3333, 0.4327], ["C", 1.0, 0.5, 0.4192], ["C", 0.1667, 0.8333, 0.4192], ["C", 0.0, 0.0, 0.4192], ["C", 0.1667, 0.3333, 0.4192], ["C", 0.3333, 0.6667, 0.4192], ["C", 0.3333, 0.1667, 0.4192], ["C", 0.5, 0.5, 0.4192], ["C", 0.6667, 0.8333, 0.4192], ["C", 0.5, 1.0, 0.4192], ["C", 0.6667, 0.3333, 0.4192], ["C", 0.8333, 0.6667, 0.4192], ["C", 0.8333, 0.1667, 0.4192], ["Si", 1.0, 0.5, 0.3779], ["Si", 0.1667, 0.8333, 0.3779], ["Si", 0.0, 0.0, 0.3779], ["Si", 0.1667, 0.3333, 0.3779], ["Si", 0.3333, 0.6667, 0.3779], ["Si", 0.3333, 0.1667, 0.3779], ["Si", 0.5, 0.5, 0.3779], ["Si", 0.6667, 0.8333, 0.3779], ["Si", 0.5, 1.0, 0.3779], ["Si", 0.6667, 0.3333, 0.3779], ["Si", 0.8333, 0.6667, 0.3779], ["Si", 0.8333, 0.1667, 0.3779], ["C", 0.1667, 0.6667, 0.3641], ["C", 0.3333, 0.0, 0.3641], ["C", 0.1667, 0.1667, 0.3641], ["C", 0.3333, 0.5, 0.3641], ["C", 0.5, 0.8333, 0.3641], ["C", 0.5, 0.3333, 0.3641], ["C", 0.6667, 0.6667, 0.3641], ["C", 0.8333, 0.0, 0.3641], ["C", 0.6667, 0.1667, 0.3641], ["C", 0.8333, 0.5, 0.3641], ["C", 0.0, 0.8333, 0.3641], ["C", 0.0, 0.3333, 0.3641], ["H", 0.1667, 0.6667, 0.3408], ["H", 0.3333, 0.0, 0.3408], ["H", 0.1667, 0.1667, 0.3408], ["H", 0.3333, 0.5, 0.3408], ["H", 0.5, 0.8333, 0.3408], ["H", 0.5, 0.3333, 0.3408], ["H", 0.6667, 0.6667, 0.3408], ["H", 0.8333, 0.0, 0.3408], ["H", 0.6667, 0.1667, 0.3408], ["H", 0.8333, 0.5, 0.3408], ["H", 0.0, 0.8333, 0.3408], ["H", 0.0, 0.3333, 0.3408], ["Si", 0.9937, 0.4984, 0.9982], ["Si", 0.1648, 0.8325, 0.001], ["Si", 0.9964, 0.0, 0.9986], ["Si", 0.1703, 0.3433, 0.9991], ["Si", 0.3334, 0.669, 0.9982], ["Si", 0.3299, 0.1664, 0.0007], ["Si", 0.5086, 0.502, 0.997], ["Si", 0.6634, 0.8389, 0.9993], ["Si", 0.4957, 0.0007, 0.0032], ["Si", 0.6627, 0.3309, 0.0034], ["Si", 0.8344, 0.6697, 0.9999], ["Si", 0.8329, 0.1689, 0.9985], ["C", 0.1631, 0.6647, 0.0129], ["C", 0.3292, 0.0003, 0.0153], ["C", 0.1644, 0.1695, 0.0125], ["C", 0.3401, 0.5051, 0.0125], ["C", 0.4972, 0.8348, 0.0141], ["C", 0.4957, 0.3317, 0.014], ["C", 0.6682, 0.6719, 0.0128], ["C", 0.8324, 0.0026, 0.0133], ["C", 0.6663, 0.1653, 0.0144], ["C", 0.8306, 0.501, 0.014], ["C", 0.0004, 0.8357, 0.0136], ["C", 0.9986, 0.3354, 0.013], ["Si", 0.1657, 0.6656, 0.0544], ["Si", 0.3322, 0.9999, 0.0558], ["Si", 0.1661, 0.1673, 0.0543], ["Si", 0.3351, 0.5012, 0.0539], ["Si", 0.4994, 0.8328, 0.055], ["Si", 0.4992, 0.3334, 0.055], ["Si", 0.6666, 0.6677, 0.0542], ["Si", 0.8334, 0.0006, 0.0544], ["Si", 0.6672, 0.1667, 0.0554], ["Si", 0.8328, 0.5, 0.055], ["Si", 0.9998, 0.8338, 0.0548], ["Si", 0.9999, 0.3337, 0.0542], ["C", 0.1667, 0.5, 0.0685], ["C", 0.3333, 0.8333, 0.0685], ["C", 0.1667, 1.0, 0.0685], ["C", 0.3333, 0.3333, 0.0685], ["C", 0.5, 0.6667, 0.0685], ["C", 0.5, 0.1667, 0.0685], ["C", 0.6667, 0.5, 0.0685], ["C", 0.8333, 0.8333, 0.0685], ["C", 0.6667, 1.0, 0.0685], ["C", 0.8333, 0.3333, 0.0685], ["C", 0.0, 0.6667, 0.0685], ["C", 0.0, 0.1667, 0.0685], ["Si", 0.1667, 0.5, 0.1098], ["Si", 0.3333, 0.8333, 0.1098], ["Si", 0.1667, 1.0, 0.1098], ["Si", 0.3333, 0.3333, 0.1098], ["Si", 0.5, 0.6667, 0.1098], ["Si", 0.5, 0.1667, 0.1098], ["Si", 0.6667, 0.5, 0.1098], ["Si", 0.8333, 0.8333, 0.1098], ["Si", 0.6667, 1.0, 0.1098], ["Si", 0.8333, 0.3333, 0.1098], ["Si", 0.0, 0.6667, 0.1098], ["Si", 0.0, 0.1667, 0.1098], ["C", 0.1667, 0.6667, 0.1235], ["C", 0.3333, 0.0, 0.1235], ["C", 0.1667, 0.1667, 0.1235], ["C", 0.3333, 0.5, 0.1235], ["C", 0.5, 0.8333, 0.1235], ["C", 0.5, 0.3333, 0.1235], ["C", 0.6667, 0.6667, 0.1235], ["C", 0.8333, 0.0, 0.1235], ["C", 0.6667, 0.1667, 0.1235], ["C", 0.8333, 0.5, 0.1235], ["C", 0.0, 0.8333, 0.1235], ["C", 0.0, 0.3333, 0.1235], ["Si", 0.1667, 0.6667, 0.1647], ["Si", 0.3333, 0.0, 0.1647], ["Si", 0.1667, 0.1667, 0.1647], ["Si", 0.3333, 0.5, 0.1647], ["Si", 0.5, 0.8333, 0.1647], ["Si", 0.5, 0.3333, 0.1647], ["Si", 0.6667, 0.6667, 0.1647], ["Si", 0.8333, 0.0, 0.1647], ["Si", 0.6667, 0.1667, 0.1647], ["Si", 0.8333, 0.5, 0.1647], ["Si", 0.0, 0.8333, 0.1647], ["Si", 0.0, 0.3333, 0.1647], ["C", 1.0, 0.5, 0.1783], ["C", 0.1667, 0.8333, 0.1783], ["C", 0.0, 0.0, 0.1783], ["C", 0.1667, 0.3333, 0.1783], ["C", 0.3333, 0.6667, 0.1783], ["C", 0.3333, 0.1667, 0.1783], ["C", 0.5, 0.5, 0.1783], ["C", 0.6667, 0.8333, 0.1783], ["C", 0.5, 1.0, 0.1783], ["C", 0.6667, 0.3333, 0.1783], ["C", 0.8333, 0.6667, 0.1783], ["C", 0.8333, 0.1667, 0.1783], ["Si", 1.0, 0.5, 0.2196], ["Si", 0.1667, 0.8333, 0.2196], ["Si", 0.0, 0.0, 0.2196], ["Si", 0.1667, 0.3333, 0.2196], ["Si", 0.3333, 0.6667, 0.2196], ["Si", 0.3333, 0.1667, 0.2196], ["Si", 0.5, 0.5, 0.2196], ["Si", 0.6667, 0.8333, 0.2196], ["Si", 0.5, 1.0, 0.2196], ["Si", 0.6667, 0.3333, 0.2196], ["Si", 0.8333, 0.6667, 0.2196], ["Si", 0.8333, 0.1667, 0.2196], ["C", 0.1667, 0.6667, 0.2333], ["C", 0.3333, 0.0, 0.2333], ["C", 0.1667, 0.1667, 0.2333], ["C", 0.3333, 0.5, 0.2333], ["C", 0.5, 0.8333, 0.2333], ["C", 0.5, 0.3333, 0.2333], ["C", 0.6667, 0.6667, 0.2333], ["C", 0.8333, 0.0, 0.2333], ["C", 0.6667, 0.1667, 0.2333], ["C", 0.8333, 0.5, 0.2333], ["C", 0.0, 0.8333, 0.2333], ["C", 0.0, 0.3333, 0.2333], ["H", 0.1667, 0.6667, 0.2566], ["H", 0.3333, 0.0, 0.2566], ["H", 0.1667, 0.1667, 0.2566], ["H", 0.3333, 0.5, 0.2566], ["H", 0.5, 0.8333, 0.2566], ["H", 0.5, 0.3333, 0.2566], ["H", 0.6667, 0.6667, 0.2566], ["H", 0.8333, 0.0, 0.2566], ["H", 0.6667, 0.1667, 0.2566], ["H", 0.8333, 0.5, 0.2566], ["H", 0.0, 0.8333, 0.2566], ["H", 0.0, 0.3333, 0.2566], ["O", 0.9703, 0.6467, 0.7543], ["Si", 0.3452, 0.4174, 0.6532], ["Si", 0.3293, 0.9993, 0.9524], ["O", 0.6518, 0.7681, 0.8725], ["La", 0.5639, 0.0726, 0.6887], ["La", 0.2322, 0.4181, 0.8653], ["O", 0.6555, 0.8541, 0.9641], ["La", 0.1777, 0.6208, 0.7909], ["O", 0.1869, 0.8533, 0.9646], ["O", 0.4703, 0.8439, 0.7868], ["O", 0.3841, 0.9758, 0.8388], ["La", 0.474, 0.3594, 0.8098], ["O", 0.3229, 0.6606, 0.8878], ["O", 0.8251, 0.0209, 0.9103], ["O", 0.8408, 0.112, 0.7661], ["O", 0.819, 0.1602, 0.6333], ["O", 0.9456, 0.5262, 0.8137], ["O", 0.5746, 0.7686, 0.7402], ["O", 0.0311, 0.9686, 0.7606], ["O", 0.6588, 0.3334, 0.634], ["La", 0.6487, 0.0909, 0.7987], ["O", 0.5448, 0.4937, 0.9633], ["O", 0.7127, 0.5347, 0.7948], ["Si", 0.9476, 0.7096, 0.8742], ["O", 0.4837, 0.9699, 0.7359], ["O", 0.1997, 0.3663, 0.6324], ["O", 0.4607, 0.8229, 0.6779], ["O", 0.3526, 0.9901, 0.9184], ["O", 0.1967, 0.8697, 0.793], ["La", 0.7289, 0.4427, 0.9387], ["O", 0.3675, 0.5202, 0.6797], ["O", 0.3134, 0.2584, 0.664], ["La", 0.9003, 0.3291, 0.7365], ["O", 0.1607, 0.1758, 0.8865], ["O", 0.8479, 0.6707, 0.9645], ["O", 0.0196, 0.5073, 0.6356], ["O", 0.1125, 0.7686, 0.7062], ["O", 0.6956, 0.0542, 0.8483], ["La", 0.6379, 0.0377, 0.9273], ["Si", 0.3656, 0.211, 0.6938], ["Si", 0.6417, 0.6104, 0.8718], ["O", 0.1791, 0.8329, 0.6337], ["O", 0.1005, 0.4001, 0.765], ["Si", 0.9503, 0.6587, 0.7201], ["O", 0.8945, 0.5071, 0.7014], ["O", 0.8936, 0.9465, 0.8146], ["O", 0.8209, 0.1702, 0.9631], ["O", 0.9706, 0.8488, 0.8939], ["O", 0.4775, 0.0102, 0.9672], ["O", 0.9455, 0.5821, 0.8938], ["La", 0.045, 0.8857, 0.6674], ["O", 0.7533, 0.3252, 0.7741], ["O", 0.6396, 0.8242, 0.6327], ["La", 0.459, 0.7981, 0.8506], ["O", 0.3111, 0.0402, 0.6903], ["O", 0.2986, 0.2322, 0.7233], ["La", 0.8819, 0.012, 0.8601], ["O", 0.841, 0.682, 0.6344], ["La", 0.8514, 0.3364, 0.8663], ["La", 0.7117, 0.5039, 0.6698], ["O", 0.3278, 0.1437, 0.9643], ["La", 0.9352, 0.7702, 0.8008], ["Si", 0.4946, 0.8239, 0.6443], ["La", 0.3097, 0.4623, 0.7352], ["La", 0.2381, 0.9795, 0.7432], ["O", 0.8451, 0.7169, 0.7069], ["La", 0.2289, 0.0139, 0.8767], ["O", 0.7902, 0.128, 0.7028], ["O", 0.099, 0.4028, 0.7018], ["La", 0.8235, 0.9334, 0.7319], ["O", 0.2405, 0.1075, 0.8255], ["O", 0.0113, 0.2612, 0.839], ["O", 0.9737, 0.4956, 0.963], ["O", 0.3317, 0.681, 0.9634], ["O", 0.4896, 0.4894, 0.6322], ["O", 0.0111, 0.0276, 0.6325], ["O", 0.2961, 0.5877, 0.8276], ["Si", 0.7826, 0.4323, 0.8014], ["O", 0.0552, 0.3821, 0.8997], ["Si", 0.4632, 0.8202, 0.751], ["La", 0.1641, 0.6071, 0.9269], ["O", 0.4286, 0.1199, 0.7878], ["La", 0.0487, 0.1944, 0.9309], ["Si", 0.3102, 0.0124, 0.8116], ["La", 0.1796, 0.6145, 0.6763], ["O", 0.7031, 0.2574, 0.9071], ["O", 0.1747, 0.3616, 0.9643], ["O", 0.4982, 0.4889, 0.8552], ["O", 0.5041, 0.9756, 0.6319], ["O", 0.6852, 0.316, 0.8272], ["O", 0.3514, 0.6813, 0.6304], ["La", 0.984, 0.1979, 0.6687], ["O", 0.9951, 0.0271, 0.6953], ["O", 0.5418, 0.2935, 0.6949], ["O", 0.9869, 0.9921, 0.9632], ["O", 0.3191, 0.3568, 0.7795], ["La", 0.7834, 0.7962, 0.932], ["O", 0.2994, 0.6861, 0.7436], ["La", 0.0619, 0.1804, 0.7917], ["O", 0.0752, 0.7895, 0.8502], ["O", 0.7953, 0.6441, 0.8549], ["O", 0.6622, 0.5663, 0.9045]]}, "structure_after_r2scan": {"lattice_angstrom": [[9.228, 5.328, 0.0], [-9.228, 5.328, 0.0], [0.0, 0.0, 45.87]], "sites_fractional": [["Si", 0.0037, 0.5003, 0.6009], ["Si", 0.1679, 0.8304, 0.5989], ["Si", 0.0008, 0.0014, 0.5981], ["Si", 0.1721, 0.3396, 0.5968], ["Si", 0.3337, 0.6675, 0.5945], ["Si", 0.3356, 0.167, 0.5901], ["Si", 0.5018, 0.5008, 0.5962], ["Si", 0.6671, 0.8322, 0.5967], ["Si", 0.5053, 0.9998, 0.5966], ["Si", 0.67, 0.3323, 0.599], ["Si", 0.8381, 0.6688, 0.5992], ["Si", 0.8317, 0.1647, 0.599], ["C", 0.1665, 0.6655, 0.5836], ["C", 0.336, 0.9996, 0.5844], ["C", 0.1691, 0.1696, 0.5838], ["C", 0.3366, 0.5018, 0.5826], ["C", 0.5018, 0.8336, 0.582], ["C", 0.503, 0.3343, 0.5835], ["C", 0.6693, 0.6662, 0.5843], ["C", 0.8336, 0.999, 0.584], ["C", 0.6678, 0.1671, 0.5838], ["C", 0.8365, 0.5005, 0.5853], ["C", 0.0033, 0.8354, 0.5845], ["C", 0.0018, 0.3327, 0.5851], ["Si", 0.1652, 0.6658, 0.5428], ["Si", 0.3336, 0.9993, 0.542], ["Si", 0.1662, 0.167, 0.5419], ["Si", 0.3336, 0.5005, 0.5419], ["Si", 0.5009, 0.8338, 0.5418], ["Si", 0.5012, 0.3338, 0.5418], ["Si", 0.6675, 0.6669, 0.5428], ["Si", 0.8329, 0.9993, 0.543], ["Si", 0.6675, 0.1669, 0.5429], ["Si", 0.8347, 0.5001, 0.5438], ["Si", 0.9999, 0.8327, 0.5433], ["Si", 1.0, 0.3336, 0.5435], ["C", 0.1667, 0.5, 0.5289], ["C", 0.3333, 0.8333, 0.5289], ["C", 0.1667, 1.0, 0.5289], ["C", 0.3333, 0.3333, 0.5289], ["C", 0.5, 0.6667, 0.5289], ["C", 0.5, 0.1667, 0.5289], ["C", 0.6667, 0.5, 0.5289], ["C", 0.8333, 0.8333, 0.5289], ["C", 0.6667, 1.0, 0.5289], ["C", 0.8333, 0.3333, 0.5289], ["C", 0.0, 0.6667, 0.5289], ["C", 0.0, 0.1667, 0.5289], ["Si", 0.1667, 0.5, 0.4877], ["Si", 0.3333, 0.8333, 0.4877], ["Si", 0.1667, 1.0, 0.4877], ["Si", 0.3333, 0.3333, 0.4877], ["Si", 0.5, 0.6667, 0.4877], ["Si", 0.5, 0.1667, 0.4877], ["Si", 0.6667, 0.5, 0.4877], ["Si", 0.8333, 0.8333, 0.4877], ["Si", 0.6667, 1.0, 0.4877], ["Si", 0.8333, 0.3333, 0.4877], ["Si", 0.0, 0.6667, 0.4877], ["Si", 0.0, 0.1667, 0.4877], ["C", 0.1667, 0.6667, 0.4739], ["C", 0.3333, 0.0, 0.4739], ["C", 0.1667, 0.1667, 0.4739], ["C", 0.3333, 0.5, 0.4739], ["C", 0.5, 0.8333, 0.4739], ["C", 0.5, 0.3333, 0.4739], ["C", 0.6667, 0.6667, 0.4739], ["C", 0.8333, 0.0, 0.4739], ["C", 0.6667, 0.1667, 0.4739], ["C", 0.8333, 0.5, 0.4739], ["C", 0.0, 0.8333, 0.4739], ["C", 0.0, 0.3333, 0.4739], ["Si", 0.1667, 0.6667, 0.4327], ["Si", 0.3333, 0.0, 0.4327], ["Si", 0.1667, 0.1667, 0.4327], ["Si", 0.3333, 0.5, 0.4327], ["Si", 0.5, 0.8333, 0.4327], ["Si", 0.5, 0.3333, 0.4327], ["Si", 0.6667, 0.6667, 0.4327], ["Si", 0.8333, 0.0, 0.4327], ["Si", 0.6667, 0.1667, 0.4327], ["Si", 0.8333, 0.5, 0.4327], ["Si", 0.0, 0.8333, 0.4327], ["Si", 0.0, 0.3333, 0.4327], ["C", 1.0, 0.5, 0.4192], ["C", 0.1667, 0.8333, 0.4192], ["C", 0.0, 0.0, 0.4192], ["C", 0.1667, 0.3333, 0.4192], ["C", 0.3333, 0.6667, 0.4192], ["C", 0.3333, 0.1667, 0.4192], ["C", 0.5, 0.5, 0.4192], ["C", 0.6667, 0.8333, 0.4192], ["C", 0.5, 1.0, 0.4192], ["C", 0.6667, 0.3333, 0.4192], ["C", 0.8333, 0.6667, 0.4192], ["C", 0.8333, 0.1667, 0.4192], ["Si", 1.0, 0.5, 0.3779], ["Si", 0.1667, 0.8333, 0.3779], ["Si", 0.0, 0.0, 0.3779], ["Si", 0.1667, 0.3333, 0.3779], ["Si", 0.3333, 0.6667, 0.3779], ["Si", 0.3333, 0.1667, 0.3779], ["Si", 0.5, 0.5, 0.3779], ["Si", 0.6667, 0.8333, 0.3779], ["Si", 0.5, 1.0, 0.3779], ["Si", 0.6667, 0.3333, 0.3779], ["Si", 0.8333, 0.6667, 0.3779], ["Si", 0.8333, 0.1667, 0.3779], ["C", 0.1667, 0.6667, 0.3641], ["C", 0.3333, 0.0, 0.3641], ["C", 0.1667, 0.1667, 0.3641], ["C", 0.3333, 0.5, 0.3641], ["C", 0.5, 0.8333, 0.3641], ["C", 0.5, 0.3333, 0.3641], ["C", 0.6667, 0.6667, 0.3641], ["C", 0.8333, 0.0, 0.3641], ["C", 0.6667, 0.1667, 0.3641], ["C", 0.8333, 0.5, 0.3641], ["C", 0.0, 0.8333, 0.3641], ["C", 0.0, 0.3333, 0.3641], ["H", 0.1667, 0.6667, 0.3408], ["H", 0.3333, 0.0, 0.3408], ["H", 0.1667, 0.1667, 0.3408], ["H", 0.3333, 0.5, 0.3408], ["H", 0.5, 0.8333, 0.3408], ["H", 0.5, 0.3333, 0.3408], ["H", 0.6667, 0.6667, 0.3408], ["H", 0.8333, 0.0, 0.3408], ["H", 0.6667, 0.1667, 0.3408], ["H", 0.8333, 0.5, 0.3408], ["H", 0.0, 0.8333, 0.3408], ["H", 0.0, 0.3333, 0.3408], ["Si", 0.9954, 0.4972, 0.9984], ["Si", 0.1639, 0.8308, 0.0011], ["Si", 0.9947, 0.9975, 0.9987], ["Si", 0.1696, 0.3416, 0.9987], ["Si", 0.3333, 0.6679, 0.9983], ["Si", 0.3268, 0.1626, 0.0006], ["Si", 0.5087, 0.5005, 0.9969], ["Si", 0.6626, 0.8376, 0.9993], ["Si", 0.4938, 0.9986, 0.0031], ["Si", 0.6622, 0.3319, 0.0092], ["Si", 0.8338, 0.6704, 0.9996], ["Si", 0.8333, 0.1677, 0.9984], ["C", 0.1629, 0.6636, 0.013], ["C", 0.3286, 0.9989, 0.0154], ["C", 0.1636, 0.1681, 0.0123], ["C", 0.3398, 0.5032, 0.0122], ["C", 0.4968, 0.8344, 0.0142], ["C", 0.4938, 0.329, 0.0142], ["C", 0.6673, 0.6706, 0.0128], ["C", 0.8314, 0.0016, 0.0134], ["C", 0.6654, 0.1656, 0.0141], ["C", 0.8302, 0.5002, 0.0139], ["C", 0.9998, 0.834, 0.0137], ["C", 0.9985, 0.334, 0.013], ["Si", 0.1661, 0.6653, 0.0542], ["Si", 0.3315, 0.9991, 0.0557], ["Si", 0.1655, 0.1666, 0.054], ["Si", 0.3352, 0.5013, 0.0536], ["Si", 0.4989, 0.8324, 0.0549], ["Si", 0.4977, 0.3326, 0.0558], ["Si", 0.6665, 0.6681, 0.054], ["Si", 0.8336, 0.0005, 0.0542], ["Si", 0.6671, 0.1659, 0.056], ["Si", 0.8336, 0.5007, 0.0557], ["Si", 0.9996, 0.8338, 0.0546], ["Si", 0.0004, 0.3333, 0.0541], ["C", 0.1667, 0.5, 0.0685], ["C", 0.3333, 0.8333, 0.0685], ["C", 0.1667, 1.0, 0.0685], ["C", 0.3333, 0.3333, 0.0685], ["C", 0.5, 0.6667, 0.0685], ["C", 0.5, 0.1667, 0.0685], ["C", 0.6667, 0.5, 0.0685], ["C", 0.8333, 0.8333, 0.0685], ["C", 0.6667, 1.0, 0.0685], ["C", 0.8333, 0.3333, 0.0685], ["C", 0.0, 0.6667, 0.0685], ["C", 0.0, 0.1667, 0.0685], ["Si", 0.1667, 0.5, 0.1098], ["Si", 0.3333, 0.8333, 0.1098], ["Si", 0.1667, 1.0, 0.1098], ["Si", 0.3333, 0.3333, 0.1098], ["Si", 0.5, 0.6667, 0.1098], ["Si", 0.5, 0.1667, 0.1098], ["Si", 0.6667, 0.5, 0.1098], ["Si", 0.8333, 0.8333, 0.1098], ["Si", 0.6667, 1.0, 0.1098], ["Si", 0.8333, 0.3333, 0.1098], ["Si", 0.0, 0.6667, 0.1098], ["Si", 0.0, 0.1667, 0.1098], ["C", 0.1667, 0.6667, 0.1235], ["C", 0.3333, 0.0, 0.1235], ["C", 0.1667, 0.1667, 0.1235], ["C", 0.3333, 0.5, 0.1235], ["C", 0.5, 0.8333, 0.1235], ["C", 0.5, 0.3333, 0.1235], ["C", 0.6667, 0.6667, 0.1235], ["C", 0.8333, 0.0, 0.1235], ["C", 0.6667, 0.1667, 0.1235], ["C", 0.8333, 0.5, 0.1235], ["C", 0.0, 0.8333, 0.1235], ["C", 0.0, 0.3333, 0.1235], ["Si", 0.1667, 0.6667, 0.1647], ["Si", 0.3333, 0.0, 0.1647], ["Si", 0.1667, 0.1667, 0.1647], ["Si", 0.3333, 0.5, 0.1647], ["Si", 0.5, 0.8333, 0.1647], ["Si", 0.5, 0.3333, 0.1647], ["Si", 0.6667, 0.6667, 0.1647], ["Si", 0.8333, 0.0, 0.1647], ["Si", 0.6667, 0.1667, 0.1647], ["Si", 0.8333, 0.5, 0.1647], ["Si", 0.0, 0.8333, 0.1647], ["Si", 0.0, 0.3333, 0.1647], ["C", 1.0, 0.5, 0.1783], ["C", 0.1667, 0.8333, 0.1783], ["C", 0.0, 0.0, 0.1783], ["C", 0.1667, 0.3333, 0.1783], ["C", 0.3333, 0.6667, 0.1783], ["C", 0.3333, 0.1667, 0.1783], ["C", 0.5, 0.5, 0.1783], ["C", 0.6667, 0.8333, 0.1783], ["C", 0.5, 1.0, 0.1783], ["C", 0.6667, 0.3333, 0.1783], ["C", 0.8333, 0.6667, 0.1783], ["C", 0.8333, 0.1667, 0.1783], ["Si", 1.0, 0.5, 0.2196], ["Si", 0.1667, 0.8333, 0.2196], ["Si", 0.0, 0.0, 0.2196], ["Si", 0.1667, 0.3333, 0.2196], ["Si", 0.3333, 0.6667, 0.2196], ["Si", 0.3333, 0.1667, 0.2196], ["Si", 0.5, 0.5, 0.2196], ["Si", 0.6667, 0.8333, 0.2196], ["Si", 0.5, 1.0, 0.2196], ["Si", 0.6667, 0.3333, 0.2196], ["Si", 0.8333, 0.6667, 0.2196], ["Si", 0.8333, 0.1667, 0.2196], ["C", 0.1667, 0.6667, 0.2333], ["C", 0.3333, 0.0, 0.2333], ["C", 0.1667, 0.1667, 0.2333], ["C", 0.3333, 0.5, 0.2333], ["C", 0.5, 0.8333, 0.2333], ["C", 0.5, 0.3333, 0.2333], ["C", 0.6667, 0.6667, 0.2333], ["C", 0.8333, 0.0, 0.2333], ["C", 0.6667, 0.1667, 0.2333], ["C", 0.8333, 0.5, 0.2333], ["C", 0.0, 0.8333, 0.2333], ["C", 0.0, 0.3333, 0.2333], ["H", 0.1667, 0.6667, 0.2566], ["H", 0.3333, 0.0, 0.2566], ["H", 0.1667, 0.1667, 0.2566], ["H", 0.3333, 0.5, 0.2566], ["H", 0.5, 0.8333, 0.2566], ["H", 0.5, 0.3333, 0.2566], ["H", 0.6667, 0.6667, 0.2566], ["H", 0.8333, 0.0, 0.2566], ["H", 0.6667, 0.1667, 0.2566], ["H", 0.8333, 0.5, 0.2566], ["H", 0.0, 0.8333, 0.2566], ["H", 0.0, 0.3333, 0.2566], ["O", 0.9635, 0.6308, 0.7543], ["Si", 0.3467, 0.4108, 0.6533], ["Si", 0.3272, 0.9955, 0.9523], ["O", 0.6495, 0.7535, 0.8732], ["La", 0.5646, 0.063, 0.6894], ["La", 0.229, 0.4038, 0.8654], ["O", 0.6529, 0.8493, 0.9642], ["La", 0.1735, 0.6076, 0.791], ["O", 0.187, 0.8501, 0.9649], ["O", 0.466, 0.8288, 0.7872], ["O", 0.3798, 0.9593, 0.8385], ["La", 0.4687, 0.3432, 0.8098], ["O", 0.3244, 0.6469, 0.8883], ["O", 0.8209, 0.0104, 0.9107], ["O", 0.8366, 0.0991, 0.7662], ["O", 0.8188, 0.1574, 0.6336], ["O", 0.9396, 0.5101, 0.814], ["O", 0.5712, 0.7533, 0.7409], ["O", 0.0279, 0.9576, 0.7608], ["O", 0.6555, 0.3282, 0.6337], ["La", 0.6442, 0.0767, 0.7986], ["O", 0.548, 0.4822, 0.964], ["O", 0.7073, 0.5214, 0.795], ["Si", 0.9424, 0.6944, 0.8744], ["O", 0.4842, 0.9582, 0.7364], ["O", 0.2001, 0.3615, 0.6329], ["O", 0.4622, 0.8152, 0.6781], ["O", 0.3501, 0.9839, 0.9183], ["O", 0.1911, 0.8542, 0.7927], ["La", 0.7408, 0.4409, 0.9365], ["O", 0.3683, 0.5104, 0.6803], ["O", 0.319, 0.2519, 0.6631], ["La", 0.8982, 0.3193, 0.7369], ["O", 0.1536, 0.1598, 0.8866], ["O", 0.8472, 0.6686, 0.9646], ["O", 0.0187, 0.5046, 0.6359], ["O", 0.1117, 0.7602, 0.7066], ["O", 0.6929, 0.0449, 0.8495], ["La", 0.6352, 0.0318, 0.927], ["Si", 0.3688, 0.2035, 0.6932], ["Si", 0.6384, 0.5955, 0.8717], ["O", 0.18, 0.8318, 0.6336], ["O", 0.0975, 0.3887, 0.7651], ["Si", 0.949, 0.6485, 0.7201], ["O", 0.8956, 0.498, 0.701], ["O", 0.8867, 0.9307, 0.8151], ["O", 0.8169, 0.1686, 0.9632], ["O", 0.9634, 0.8321, 0.8942], ["O", 0.4782, 0.0126, 0.9672], ["O", 0.9401, 0.5673, 0.8944], ["La", 0.0445, 0.8775, 0.6677], ["O", 0.7472, 0.3105, 0.7743], ["O", 0.6388, 0.8213, 0.6326], ["La", 0.4573, 0.7823, 0.8501], ["O", 0.3118, 0.0318, 0.6903], ["O", 0.3025, 0.2269, 0.7226], ["La", 0.8796, 0.9992, 0.8604], ["O", 0.8403, 0.6782, 0.6345], ["La", 0.8485, 0.321, 0.8648], ["La", 0.7137, 0.4964, 0.6696], ["O", 0.3247, 0.1394, 0.9642], ["La", 0.9305, 0.7577, 0.8006], ["Si", 0.4933, 0.8189, 0.6444], ["La", 0.3082, 0.4513, 0.7355], ["La", 0.2373, 0.9739, 0.7434], ["O", 0.8438, 0.7067, 0.7069], ["La", 0.2235, 0.999, 0.8762], ["O", 0.7908, 0.118, 0.7029], ["O", 0.0986, 0.3938, 0.7018], ["La", 0.8202, 0.9225, 0.7317], ["O", 0.2349, 0.0902, 0.8255], ["O", 0.0067, 0.2488, 0.839], ["O", 0.9734, 0.4939, 0.9634], ["O", 0.3334, 0.6798, 0.9635], ["O", 0.4905, 0.4874, 0.6322], ["O", 0.0129, 0.0233, 0.6328], ["O", 0.291, 0.5733, 0.828], ["Si", 0.7768, 0.4184, 0.8015], ["O", 0.0532, 0.3701, 0.9001], ["Si", 0.46, 0.8064, 0.7513], ["La", 0.1665, 0.5919, 0.927], ["O", 0.4231, 0.1042, 0.7876], ["La", 0.047, 0.1837, 0.931], ["Si", 0.3051, 0.9959, 0.8115], ["La", 0.1785, 0.6055, 0.677], ["O", 0.7026, 0.2514, 0.9075], ["O", 0.1726, 0.3591, 0.9638], ["O", 0.4942, 0.4738, 0.8555], ["O", 0.502, 0.9707, 0.6323], ["O", 0.6786, 0.3012, 0.8272], ["O", 0.3503, 0.6772, 0.6305], ["La", 0.9839, 0.1899, 0.6688], ["O", 0.9968, 0.0202, 0.6956], ["O", 0.545, 0.2849, 0.6947], ["O", 0.983, 0.9861, 0.9635], ["O", 0.314, 0.3422, 0.7797], ["La", 0.7749, 0.786, 0.9317], ["O", 0.2958, 0.6744, 0.7435], ["La", 0.0569, 0.167, 0.7917], ["O", 0.0696, 0.7736, 0.8504], ["O", 0.7902, 0.626, 0.8549], ["O", 0.6593, 0.5528, 0.9046]]}, "definitions": "The barrier for holes is the channel's valence edge less the insulator's, and that for electrons is the insulator's conduction edge less the channel's. By our own rule, the glass's valence edge passes over one filled level for every 20 anions, which in oxides usually puts it 0.2 to 0.7 eV under the highest, and with nitrogen can put it further. Its conduction edge passes over up to as many empty levels that are spread over fewer than ten atoms.", "run_times": ["r²SCAN and HSE06 on the channel's crystal (8 atoms): 8 s on 16 vCPUs (Intel Xeon).", "melt, quench and vibrations of the glass with PET-MAD, 6 runs (98 atoms): 1,743 to 2,119 s each on 4 vCPUs (AMD EPYC).", "r²SCAN relaxation of the glass in the DFT code, 6 runs (98 atoms): 202 to 848 s each on 16 vCPUs (AMD EPYC, Intel Xeon).", "levels of the glass in the DFT code, once with HSE06 and twice with dielectric-dependent PBE0, 6 runs (98 atoms): 207 to 514 s each on 16 vCPUs (AMD EPYC).", "melt and quench of the insulator on the channel with PET-MAD, 10 runs (270 atoms): 756 to 2,192 s each on 16 vCPUs (AMD EPYC, Intel Xeon).", "r²SCAN relaxation of the stack in the DFT code, 10 runs (366 atoms): 169 to 411 s each on 16 vCPUs (AMD EPYC, Intel Xeon)."]}